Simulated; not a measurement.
{"what": "The least recoil energy that knocks MoH off a surface, as in sputtering and in the ion step of plasma atomic layer etching", "surface": "bare Mo(110), then modified (added H: 1 in the cell, or 1.2 per nm²)", "kick": "It's given to the group MoH, led by its Mo, with ligands that it shared with its neighbours, along the outward normal.", "series": "Other records change the material, its ending, the modifier, its coverage, the kicked atoms or the angle.", "method": "Born–Oppenheimer molecular dynamics in plane-wave PAW DFT, with r²SCAN in VASP, a cutoff of 400 eV and no dipole correction. It has a shifted 2×2 mesh, Gaussian smearing of 0.2 eV, whose free energy it follows, and the PAW files H and Mo.", "search": "The kicked atoms are given one common velocity, and the rest start still, at 0 K. Velocity Verlet moves them on VASP's forces, with no thermostat and a time step that keeps each move under about 0.1 Å. As bonds stretch, the electrons are solved again from spin-polarised starts, and a lower state is taken. A trial near the threshold then goes back to about where that state became the lower. The energy that it still gains is added to the outward motion of the kicked atoms and their ligands. A trial ends once the leading atom has turned back, or has come clear, with whatever it carries, by 2.5 Å more than the covalent radii's sum and at least 4 Å, or by 0.8 Å less once it's over the whole slab and pulled by under 0.2 eV/Å. One that does neither in 1.6 ps or 700 steps, or that nears the slab's next image, counts as not leaving. One that is clear counts as leaving if it has energy to spare. That is its kinetic energy along the normal, less the binding that remains and the numerical drift of the total energy, of which a hot molecule, or one with atoms that weren't kicked, is charged only its rise's share. The binding comes from the slab and the fragment calculated apart, each neutral and as it stands. Kicks are tried until one that takes it off and one that doesn't lie within 6%. That assumes that a stronger kick never does less, which can fail where the atom runs into others or can take them with it. Where that seemed likely, a weaker kick was tried too.", "limits": "This is one site and one direction, and counts only the first flight. What leaves is taken to be neutral, and the electrons stay in their lowest state that was found. Their total spin is free to change, which a real flight may be too quick for, and would then cost more. There are no vibrations, which would spread the threshold, and no spin–orbit coupling, which would lower it for a heavy open-shell atom. It isn't the ion energy at which sputtering begins, since an ion passes on only part of its energy, and that has to be turned outwards.", "check_against_measurements": "Three thresholds in r²SCAN were checked against electron-beam damage. A threshold's largest part is the energy to free an atom, which was checked by 24 elements' cohesive energies, without zero-point or spin–orbit terms. In r²SCAN those are a mean of 0.36 eV (6%) off, and the differences between elements 0.51 eV (25%), of which 94% have the right sign. The three thresholds meet the marks that were set beforehand, but those differences miss theirs, of 20%, so a comparison between elemental solids is rough. Mo's own cohesive energy is 5.70 eV, 16.5% under the measured one (Kittel, 2005). Its bonds to other elements weren't checked.", "slab": "Mo₆₀H, over 84 Å². The slab was cut from the bulk crystal, with 5 atomic layers. The lowest 2 are held at the bulk's places. The modified layer is the lowest, in r²SCAN+rVV10 in our DFT code, of those that learned potentials proposed after 6,210 trial structures. A plasma leaves a layer that is less ordered, and often thicker. Its lattice is r²SCAN+rVV10's, from our DFT code. Its free atoms were relaxed in r²SCAN in VASP, to a largest force of 0.03 eV/Å.", "threshold_in_r²SCAN": {"eV": 7.65, "between_eV": [7.443, 7.852], "found": "as the middle of those two kicks, to within 2.7%", "the_Mo_leaves_just_above_it_as": "Mo"}, "the_kicked_atoms": {"about": "In r²SCAN, before the kick. Bonds are judged by distance, up to 1.25 times the covalent radii's sum, but none is counted between a compound's cations, and only one for an H on a non-metal. Bader's charges scatter by about 0.1 e between like atoms.", "kicked_mass_Da": 97.0, "depth_of_the_Mo_under_the_highest_atom_Å": 1.11, "bonds_to_the_rest_Å": {"Mo–Mo": [2.64, 2.66, 2.69, 2.74, 2.76, 2.76, 3.06, 3.1, 3.13, 3.13], "H–Mo": [1.94, 2.04]}, "bonds_within_the_group_Å": {"Mo–H": [2.04]}, "Bader_charges_e": {"the_kicked_Mo": 0.07, "the_whole_group": -0.37, "mean_of_the_atoms_that_hold_it": {"Mo": 0.02}}}, "frozen_removal_energy": {"about": "The energy to take the kicked atoms far away with every atom frozen, theirs and the slab's, as single points on the r²SCAN structure. The slab and the free atoms are each neutral, and each the lowest that a few starting spins led to. The other methods start from r²SCAN's electronic states, and only rVV10 has long-range dispersion. Nothing relaxes, so it's more than a desorption energy.", "eV": {"r²SCAN": 8.49, "r²SCAN+rVV10": 8.92, "PBEsol": 9.99, "RPBE": 7.89}, "the_methods": "agree that it costs energy", "spread_eV": 2.1, "spread_%_of_r²SCAN's": 24.7, "moments_in_r²SCAN_μB": {"free MoH": 5, "the slab that is left": 0.0}}, "trials_in_r²SCAN": [{"kick_eV": 7.443, "outcome": "the Mo turned back", "kicked_atoms_that_the_Mo_left_behind": ["H"], "after_fs": 445, "steps_calculated": 204, "highest_rise_of_the_group's_centre_Å": 4.34, "gained_by_changes_of_spin_state_eV": 0.02, "drift_of_the_total_energy_%_of_the_kick": 0.1}, {"kick_eV": 7.852, "outcome": "Mo leaves", "kicked_atoms_that_the_Mo_left_behind": ["H"], "after_fs": 248, "steps_calculated": 114, "highest_rise_of_the_group's_centre_Å": 4.6, "kinetic_energy_along_the_normal_eV": 0.34, "binding_that_remains_eV": 0.16, "spare_eV": 0.17, "gained_by_changes_of_spin_state_eV": 0.02, "drift_of_the_total_energy_%_of_the_kick": 0.2}, {"kick_eV": 12.19, "outcome": "Mo leaves", "kicked_atoms_that_the_Mo_left_behind": ["H"], "after_fs": 128, "steps_calculated": 61, "highest_rise_of_the_group's_centre_Å": 4.78, "kinetic_energy_along_the_normal_eV": 4.7, "binding_that_remains_eV": 0.15, "spare_eV": 4.53, "gained_by_changes_of_spin_state_eV": 0.01, "drift_of_the_total_energy_%_of_the_kick": 0.2}], "the_slowest_flight_that_left": {"about": "In r²SCAN, after the kick of 7.852 eV. The rise, the kinetic energy and the pull are along the normal, for the centre of mass of the kicked atoms with any ligands that hung on them, less any that have broken away. Their moment is that within the PAW spheres, which hold only part of it.", "columns": ["fs", "rise_Å", "kinetic_energy_eV", "the_cell's_potential_energy_eV", "pull_back_eV_per_Å", "moment_μB"], "rows": [[13.99, 0.54, 6.78, 0.93, 2.88, 0.0], [27.19, 1.0, 5.69, 2.05, 2.21, 2.2], [44.79, 1.56, 4.34, 3.32, 2.35, 3.26], [62.39, 2.04, 3.26, 4.43, 2.48, 3.74], [82.19, 2.5, 2.33, 5.41, 1.61, 4.14], [108.59, 3.0, 1.42, 6.35, 0.82, 4.34], [143.29, 3.51, 0.86, 6.83, 0.8, 4.46], [186.95, 4.0, 0.49, 7.01, 0.0, 4.53], [236.82, 4.51, 0.36, 7.29, 0.23, 4.55]], "hardest_pull_eV_per_Å": 2.88, "at_a_rise_of_Å": 0.54, "as_Mo_comes_clear": {"angle_from_the_normal_deg": 7, "kinetic_energy_of_its_sideways_motion_eV": 0.0, "kinetic_energy_of_the_slab_eV": 0.19, "largest_move_of_an_atom_of_the_slab_Å": 0.5}}, "tests_of_the_method": {"The frozen removal energy in r²SCAN on a shifted 4×4 mesh": {"eV": 8.51, "difference_eV": 0.02, "difference_%": 0.2}}, "structure": {"about": "In Å, with atoms counted from 0.", "cell": [[10.428, 0.0, 0.0], [-3.792, 8.044, 0.0], [0.0, 0.0, 23.9]], "symbols": ["Mo", "Mo", "Mo", "Mo", "Mo", "Mo", "Mo", "Mo", "Mo", "Mo", "Mo", "Mo", "Mo", "Mo", "Mo", "Mo", "Mo", "Mo", "Mo", "Mo", "Mo", "Mo", "Mo", "Mo", "Mo", "Mo", "Mo", "Mo", "Mo", "Mo", "Mo", "Mo", "Mo", "Mo", "Mo", "Mo", "Mo", "Mo", "Mo", "Mo", "Mo", "Mo", "Mo", "Mo", "Mo", "Mo", "Mo", "Mo", "Mo", "Mo", "Mo", "Mo", "Mo", "Mo", "Mo", "Mo", "Mo", "Mo", "Mo", "Mo", "H"], "positions": [[-0.474, 4.692, 2.0], [0.0, 7.373, 2.0], [1.422, 0.67, 2.0], [1.896, 3.352, 2.0], [2.37, 6.033, 2.0], [4.266, 2.011, 2.0], [4.74, 4.692, 2.0], [5.214, 7.373, 2.0], [6.636, 0.67, 2.0], [7.11, 3.352, 2.0], [-2.844, 6.033, 2.0], [-0.948, 2.011, 2.0], [0.948, 5.362, 4.223], [5.214, 0.0, 4.223], [2.844, 1.341, 4.223], [3.318, 4.022, 4.223], [3.792, 6.703, 4.223], [5.688, 2.681, 4.223], [6.162, 5.362, 4.223], [0.0, 0.0, 4.223], [8.058, 1.341, 4.223], [-1.896, 4.022, 4.223], [-1.422, 6.703, 4.223], [0.474, 2.681, 4.223], [2.369, 6.034, 6.45], [6.636, 0.668, 6.449], [4.268, 2.011, 6.447], [4.739, 4.693, 6.445], [5.214, 7.374, 6.45], [7.109, 3.351, 6.447], [-2.844, 6.034, 6.445], [1.422, 0.67, 6.447], [-0.948, 2.01, 6.449], [-0.473, 4.692, 6.447], [0.0, 7.374, 6.447], [1.896, 3.353, 6.445], [3.793, 6.701, 8.7], [8.056, 1.342, 8.699], [5.686, 2.685, 8.681], [6.167, 5.361, 8.69], [0.008, -0.004, 8.687], [-1.896, 4.025, 8.688], [-1.42, 6.704, 8.686], [2.843, 1.344, 8.688], [0.473, 2.68, 8.689], [0.946, 5.354, 8.687], [5.214, 0.003, 8.699], [3.315, 4.017, 8.691], [5.221, 7.347, 10.823], [-0.957, 2.023, 10.789], [7.114, 3.348, 10.811], [-2.851, 6.039, 10.807], [1.408, 0.66, 10.794], [-0.456, 4.702, 10.795], [-0.002, 7.382, 10.793], [4.268, 2.009, 10.812], [1.897, 3.352, 10.807], [2.385, 6.017, 10.824], [6.626, 0.694, 10.817], [4.758, 4.648, 10.8], [7.3, -0.739, 11.929]], "held_atoms": [0, 1, 2, 3, 4, 5, 6, 7, 8, 9, 10, 11, 12, 13, 14, 15, 16, 17, 18, 19, 20, 21, 22, 23], "kicked_atoms": [48, 60], "direction_of_the_kick": [0, 0, 1], "moves_of_over_0.2_Å_by_the_end_of_the_trial_at_7.852_eV": {"Mo 48": [0.07, 0.11, 4.6], "H 60": [-0.5, -0.06, 0.03]}}, "run_times": ["r²SCAN relaxation in VASP (61 atoms): 864 s on 32 vCPUs (Intel Xeon).", "single point in VASP (r²SCAN), 6 runs (59 to 61 atoms): 172 to 779 s each on 32 vCPUs (AMD EPYC, Intel Xeon).", "single points of a free atom or molecule in VASP, in several spin states (r²SCAN), 2 runs (1 to 2 atoms): 166 to 260 s each on 16 vCPUs (AMD EPYC).", "a leg of a r²SCAN trajectory in VASP, 10 runs (61 atoms): 2,616 to 4,764 s each on 32 vCPUs (AMD EPYC, Intel Xeon).", "single points in VASP (r²SCAN, r²SCAN+rVV10, PBEsol, RPBE), 2 runs (59 to 61 atoms): 265 to 427 s each on 32 vCPUs (AMD EPYC).", "single points of a free atom or molecule in VASP, in several spin states (r²SCAN, r²SCAN+rVV10, PBEsol, RPBE) (2 atoms): 372 s on 16 vCPUs (AMD EPYC).", "r²SCAN single point in VASP, with Bader's charges by critic2 (61 atoms): 200 s on 32 vCPUs (AMD EPYC)."]}